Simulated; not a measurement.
{"formula": "Pt6Cu5In", "space_group": "P2/m", "property": "Bader charges", "method": {"name": "r²SCAN, with Bader's analysis of the density", "program": "our DFT code", "known_error": "In our tests on over 100 crystals, our DFT code's and VASP's mean charges of an element differed by 0.01 e in the median, and by about 0.3 e at most, in perchlorates, where our DFT code's match a calculation with all the electrons."}, "notes": ["Sites are numbered by element in the order of the structure's list, and are given only where an element's atoms differ by 0.05 e or more.", "A Bader charge is not an oxidation state: in a salt it's usually smaller, and in an alloy it also counts how the atoms share the space.", "Our own script averages the atoms' charges, and gives any maximum of the density on a bond between two like atoms of a non-metal or metalloid to those atoms.", "Electrons between the atoms, as in an electride, count as an atom's unless the density has a maximum there.", "The values leave out spin–orbit coupling."], "structure": {"cell": {"a": 4.561, "b": 5.614, "c": 6.646, "beta": 95.3}, "sites": [["Pt", "2i", 0, 0.2419, 0], ["Pt", "4o", 0.3251, 0.2457, 0.6586], ["Cu", "1d", 0.5, 0, 0], ["Cu", "2m", 0.173, 0, 0.3286], ["Cu", "2n", 0.1642, 0.5, 0.3365], ["In", "1e", 0.5, 0.5, 0]], "relaxed_in": "r²SCAN", "starting_structure": "a calculated one from the Alexandria database"}, "values": {"mean_charges_e": {"Pt": -0.49, "Cu": 0.39, "In": 1.02}, "charges_of_unlike_sites_e": {"Pt1": -0.54, "Pt2": -0.47}, "mean_basin_volumes_Å3": {"Pt": 17.5, "Cu": 10.4, "In": 12.7}}, "ground_state": {"method": "r²SCAN", "program": "our DFT code", "energy_above_hull_meV_per_atom": 19, "magnetic_order": "none"}, "run_times": {"this_property": ["Our DFT code, r²SCAN single point with Bader charges (12 atoms, 540 k-points): 31 s on 16 vCPUs (AMD EPYC)."]}}